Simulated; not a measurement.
{"formula": "NiAuIn2", "space_group": "P-3m1", "property": "Mössbauer parameters", "of": {"nucleus": "197Au"}, "method": {"name": "r²SCAN", "program": "dft", "known_error": "Those of linear gold(I) were 11 to 38% too small, and those of square-planar gold(III) up to 1.9 mm/s off, most of all where the measured one is near zero."}, "notes": ["Spin–orbit coupling is left out, which can move the gradients at and beside Au and In. In our tests it moved some heavy elements' by next to nothing, and Bi's in Bi₂Se₃ by over half.", "The line was fitted to shifts from −1.47 to +2.45 mm/s, so one outside that range may be further off."], "structure": {"cell": {"a": 4.176, "c": 5.209}, "sites": [["Ni", "1a", 0, 0, 0], ["Au", "1b", 0, 0, 0.5], ["In", "2d", "1/3", "2/3", 0.21]], "relaxed_in": "r²SCAN", "starting_structure": "a calculated one, made by putting other elements into a structure from the Materials Project or the Crystallography Open Database and relaxing it with the learned potential PET-OMat"}, "values": {"sites": {"Au": {"isomer_shift_mm_per_s": null, "quadrupole_splitting_mm_per_s": -4.05, "Vzz_1e21_V_per_m2": -38.1, "asymmetry": 0, "Vzz_axis": "along c (towards a neighbouring Ni)"}}}, "ground_state": {"method": "r²SCAN", "program": "dft", "energy_above_hull_meV_per_atom": 31, "magnetic_order": "none"}, "notes_on_the_results": {"notes": ["The parameters are for atoms at rest. Velocities are for the γ ray of 77.3 keV. The splitting has the sign of eQVzz, for the ground level's tabulated quadrupole moment Q of +547 mb (Stone, IAEA, INDC(NDS)-0833, 2021).", "At Au the isomer shift comes out as +4.00 mm/s.", "By Löwdin's projections in the DFT code, Au's d orbitals hold 9.61 electrons, and dxy + dx²−y² − (dxz + dyz)/2 − dz² is +0.05, with z along the axis of Vzz. These counts move charge from anions to cations, so they compare only between sites with like neighbours, and to about 0.03 electron. A positive imbalance makes Vzz more positive, but uneven p orbitals, which aren't counted, often outweigh it.", "The isomer shift is against a source in Pt, from the density at the nucleus by a straight line that is fitted to the measured shifts of 12 sites. It misses those by nearly a fifth of their range, so the shift isn't given as a value."]}, "run_times": {"this_property": ["r²SCAN single point with electric field gradients (4 atoms, 13,122 k-points): 64 s on 4 vCPUs (Intel Xeon).", "r²SCAN single point with electric field gradients on a coarser k-mesh as a check (4 atoms, 6,174 k-points): 65 s on 4 vCPUs (Intel Xeon).", "r²SCAN single point (4 atoms, 3,159 k-points): 26 s on 4 vCPUs (AMD EPYC).", "Together these used 10 vCPU-minutes."]}}